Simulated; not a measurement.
{"formula": "CrPO4·H2O", "space_group": "C2/c", "property": "Bader charges", "method": {"name": "r²SCAN+U (U = 1 eV on Cr), with Bader's analysis of the density", "program": "our DFT code", "known_error": "In our tests on over 100 crystals, our DFT code's and VASP's mean charges of an element differed by 0.01 e in the median, and by about 0.3 e at most, in perchlorates, where our DFT code's match a calculation with all the electrons."}, "notes": ["Sites are numbered by element in the order of the structure's list, and are given only where an element's atoms differ by 0.05 e or more.", "A Bader charge is not an oxidation state: in a salt it's usually smaller, and in an alloy it also counts how the atoms share the space.", "Our own script averages the atoms' charges, and gives any maximum of the density on a bond between two like atoms of a non-metal or metalloid to those atoms.", "The remaining notes are on the crystal's structure and ground state.", "In our tests on oxides, the gap in r²SCAN with a U missed measured ones by 0.5 eV on average, and was about as often too wide as too narrow.", "r²SCAN+U can choose the wrong magnetic order, or give one to a crystal that really has none."], "values": {"mean_charges_e": {"Cr": 1.97, "H": 0.67, "P": 3.89, "O": -1.44}, "charges_of_unlike_sites_e": {"O1": -1.26, "O2": -1.49, "O3": -1.48}, "mean_basin_volumes_Å3": {"Cr": 7.8, "H": 1.3, "P": 2.7, "O": 14.0}}, "structure": {"cell": {"a": 6.562, "b": 7.768, "c": 7.283, "beta": 116.18}, "sites": [["Cr", "4c", 0.25, 0.25, 0], ["H", "8f", 0.0928, 0.0445, 0.7005], ["P", "4e", 0, 0.4185, 0.25], ["O", "4e", 0, 0.8786, 0.25], ["O", "8f", 0.0212, 0.3086, 0.0864], ["O", "8f", 0.2148, 0.4661, 0.8476]], "relaxed_in": "r²SCAN+U (U = 1 eV on Cr)", "starting_structure": "a guess, made by putting other elements into another crystal's structure, and relaxing or resizing it with learned potentials"}, "ground_state": {"method": "r²SCAN+U", "program": "our DFT code", "energy_above_hull_meV_per_atom": 0, "magnetic_order": "ferromagnetic"}, "run_times": {"this_property": ["Our DFT code, r²SCAN+U single point with Bader charges (18 atoms, 384 k-points, spin-polarised): 48 s on 16 vCPUs (Intel Xeon)."]}}